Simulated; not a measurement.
{"formula": "In2Se2S", "space_group": "C2/m", "property": "orbital make-up of the electronic states", "method": {"name": "r²SCAN+rVV10, with Löwdin's projections of the states", "program": "our DFT code", "known_error": "In our tests on 61 crystals, our DFT code and VASP agreed within 0.05 eV on a centre and 1 point on a share nine times in ten, but another choice of orbitals often changes a share by 10 to 60% of itself, and typically moves a centre by 0.1 eV, or by 0.3 for an early metal's d and 0.7 for a metal's p."}, "notes": ["Our DFT code projects the states on free atoms' orbitals, made orthogonal by Löwdin's method, and our own script averages over energy, so counts and shares are approximate.", "A shell's centre is the mean energy of the middle 80% of its filled states, over all its element's atoms, and its marks are the means around their 10% and 90% points. Its count includes its share of the bonds, so a formally empty shell has one too.", "Energies are from the valence-band top, and states are counted down to −17 eV. A shell may have gaps between its marks, so its centre is a mean and needn't be a level. Weight in a distant band can pull a mark far out, and the centre too.", "The shares of the highest filled and the lowest empty state are means over any states that are degenerate with them. Those within 0.3 eV can differ, since a flatter band nearby can outweigh that state.", "The rest of the states lies in shells that aren't named, such as most elements' outer s, or in no orbital, as between the atoms.", "These states are calculated without spin–orbit coupling, which would split In 5p and Se 4p.", "The remaining notes are on the crystal's structure and ground state.", "The gap in r²SCAN+rVV10 is typically 20 to 30% too narrow, by our tests."], "caution": "The crystal's structure or ground state is in some doubt; see the notes after the results.", "values": {"filled_shells": {"In 5s": {"electrons_per_atom": 1.0, "centre_eV": -5.61, "lower_mark_eV": -11.9, "upper_mark_eV": -3.1}, "In 5p": {"electrons_per_atom": 1.5, "centre_eV": null, "lower_mark_eV": null, "upper_mark_eV": -1.2}, "Se 4p": {"electrons_per_atom": 4.5, "centre_eV": -1.83, "lower_mark_eV": -4.7, "upper_mark_eV": -0.4}, "S 3p": {"electrons_per_atom": 4.7, "centre_eV": -2.25, "lower_mark_eV": -5.2, "upper_mark_eV": -0.5}}, "shares_within_0.3_eV_of_the_valence_band_top_percent": {"Se 4p": 69, "S 3p": 26, "In 5p": 2, "the rest": 3}, "shares_within_0.3_eV_of_the_conduction_band_bottom_percent": {"In 5s": 47, "Se 4p": 21, "S 3p": 12, "In 5p": 9, "the rest": 11}, "shares_of_the_highest_filled_state_percent": {"Se 4p": 67, "S 3p": 30, "In 5p": 1, "the rest": 2}, "shares_of_the_lowest_empty_state_percent": {"In 5s": 51, "Se 4p": 27, "S 3p": 2, "In 5p": 2, "the rest": 18}}, "structure": {"cell": {"a": 20.118, "b": 3.967, "c": 6.797, "beta": 88.14}, "sites": [["In", "4i", 0.1189, 0, 0.4444], ["In", "4i", 0.3357, 0, -0.0011], ["Se", "4i", 0.1009, 0, 0.8141], ["Se", "4i", 0.4396, 0, 0.7226], ["S", "4i", 0.2209, 0, 0.2099]], "relaxed_in": "r²SCAN+rVV10", "starting_structure": "a calculated one from the Alexandria database"}, "ground_state": {"method": "r²SCAN+rVV10", "program": "our DFT code", "energy_above_hull_meV_per_atom": 45, "magnetic_order": "none"}, "notes_on_the_results": {"notes": ["Part of In 5p lies far down, among the s bands, which pull its lower mark down to −12.5 eV, and can pull its centre too, which comes out at −5.22 eV, so neither is given as a value.", "The remaining notes are on the crystal's structure and ground state.", "The crystal's relaxation moved far from the starting structure."]}, "run_times": {"this_property": ["Our DFT code, r²SCAN+rVV10 single point with density of states (10 atoms, 196 k-points, 1,568-point k-mesh for the density of states): 43 s on 16 vCPUs (AMD EPYC)."]}}